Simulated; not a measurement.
{"formula": "GaN", "space_group": "F-43m", "property": "the optical frequencies, with the atoms that move in each", "method": {"name": "lattice dynamics at Γ, starting from the crystal as relaxed in PBEsol", "program": "our DFT code", "run_in": "PBEsol", "as_run": ["Our DFT code calculated the vibrations at Γ by perturbation theory in PBEsol, for the relaxed crystal."], "in_general": "The harmonic frequencies at the zone centre of the primitive cell are calculated in the ground state's own method and magnetic order, for a metal or an insulator. They leave out the longitudinal shift, anharmonicity and the rest of the zone, so they can't show that a crystal is stable. Against 15 or more crystals' measurements, r²SCAN's and HSE06's highest frequency was typically 2 or 3% off, more if soft. Our DFT code gives the force constants, or VASP the forces on displaced atoms, from which our own scripts take them. The scripts impose the crystal's symmetry and the acoustic sum rule, and find the modes."}, "notes": ["Our DFT code calculated the vibrations at Γ by perturbation theory in PBEsol, for the relaxed crystal."], "values": {"lowest_optical_vibration_at_Γ_in_cm⁻¹": 537, "highest_vibration_at_Γ_without_the_longitudinal_shift_in_cm⁻¹": 537}, "structure": {"cell": {"a": 4.498}, "sites": [["Ga", "4a", 0, 0, 0], ["N", "4c", 0.25, 0.25, 0.25]], "relaxed_in": "PBEsol", "starting_structure": "a calculated one from the Open Quantum Materials Database"}, "notes_on_the_results": {"notes": ["Optical vibrations at Γ in cm⁻¹: 537 (×3). Its kinetic energy is 83% N and 17% Ga. In a polar crystal these are the transverse frequencies.", "Each element's frequency in cm⁻¹, if one of its atoms moved in every primitive cell, all in step, with the other atoms held, as a root mean square over sites and directions: Ga 220 and N 490. That leaves out the forces between an atom and its own copies, the nearest 3.2 Å away, so an atom that moved alone could be far faster. The root mean square of all the frequencies at Γ, with the three acoustic ones as zero, is 380 cm⁻¹."]}, "run_times": {"this_calculation": ["Our DFT code, PBEsol DFPT Γ-point phonons with their ground state (2 atoms, 9×9×9 k-mesh): 4 s on 4 vCPUs (AMD EPYC)."]}}